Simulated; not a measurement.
{"title": "Dissociative adsorption, on bare TiN(100): AlEt₃ monomer dissociates at its bond to Et", "sort": "dissociative adsorption", "process": "Steps of this sort occur in chemical vapour and atomic layer deposition. These molecules and this surface are one of many combinations that were calculated for comparison, and need not be a working process.", "equation": "AlEt₃ → AlEt₂* + Et*", "notation": "A star marks what is bound to the surface. Et is ethyl. AlEt₃ arrives as a monomer. Such compounds can form dimers or chains, and the energies leave out what it takes to part those.", "surface": "bare TiN(100)", "molecules": ["AlEt₃, triethylaluminium"], "series": [{"series": "on several surfaces: AlEt₃ monomer dissociates at its bond to Et", "what_changes": "the surface", "here": "bare TiN(100)"}, {"series": "on bare TiN(100): MEt₃ dissociates at its bond to Et", "what_changes": "the central atom M", "here": "Al (monomer)"}, {"series": "on bare TiN(100): AlL₃ dissociates at its bond to L", "what_changes": "the ligand L", "here": "Et (monomer)"}], "method": {"slab": "The slab was cut from the bulk crystal, with 4 atomic layers. The lowest 2 are held at the bulk's places. The cell has r²SCAN+rVV10's own lattice constants. For this record DFT relaxed all but the 52 held atoms of the slab's 104 (Ti₅₂N₅₂), in a periodic cell of 10.77 by 10.77 Å at 90° (1.16 nm²) that is 25 Å high.", "dft": "Plane-wave PAW DFT in our DFT code, with a cutoff of 510 eV (around which the plane waves fade out), a 3×3 mesh of k-points centred on Γ, Gaussian smearing of 0.2 eV and a dipole correction. Each gas is one molecule in a box, at the same cutoff. Structures were converged on r²SCAN+rVV10's own forces, to 0.03 eV/Å unless a doubt says otherwise, by our optimiser, in which a learned potential only chooses the next point. Each energy is then a single point with a search for lower electronic states, magnetic ones included. The values in rev-vdW-DF2 and RPBE are such single points on r²SCAN+rVV10's structures, and not those methods' own minima or saddles. RPBE has no dispersion term, so can put a state that dispersion binds, as it does a large adsorbed molecule, far too high.", "search": "Paths were searched with the potential PET-MAD (PET-MAD-S 1.6, learned from r²SCAN without spin), with D3(BJ) added. From 6 choices of reacting atoms it relaxed 224 poses with the bonds half made, tried to climb from 35 of them to saddles, and drove the bonds from 20 other starts, and found 20 paths, repeats included. The choices were of these sorts: with the molecule's Al brought to an N atom bonded to five Ti, and its C to a Ti atom bonded to five N; over one Ti atom; with the molecule's Al brought to a Ti atom bonded to five N, and its C to a Ti atom bonded to five N. A second learned potential made 172 further searches for saddles and relaxed 200 poses of the adsorbed gas. The path that is given began as the second potential's proposal. 8 of the lowest paths were then tried in DFT. The record gives one that runs downhill from the gas if there is one, and otherwise the lowest, preferring those without side reactions. Each saddle has a negative curvature in DFT, and was followed down on both sides. A lower path, or another reaction altogether, may exist. Any barrier between the gas and the path's start wasn't searched for in DFT.", "zero_point_terms": "They are harmonic, from the vibrations of 17 atoms at and around the reacting bonds, with all the others held. Each is for r²SCAN+rVV10's own states, and needn't suit a method whose value is between others. None is given for a value whose free molecule isn't wholly among those atoms.", "warnings": "The optimiser's points go through the program's interface for dynamics, which can warn of a trajectory's energy whenever the search jumps to an unrelated structure. A real change of electronic state at a given structure shows against its single point, and is then listed as a doubt."}, "known_errors": ["This sort of step missed our check against measurements. Against 10 barriers from the gas to the dissociation of H₂, CH₄ and NH₃ on elemental metals, derived from experiments, r²SCAN+rVV10 was off by 0.34 eV on average (55% of their mean size), and too low in 9. Of 24 differences over 0.3 eV between those cases, r²SCAN+rVV10 had the right sign in 24, and was off by 0.26 eV (35%) on average. Most of the references are for a rigid face, where ours relaxes. That of H₂ on Ru is on the way in from the gas, where ours is a later saddle. No precursor was checked.", "In 97 random steps of this kind, searched with one potential, a second search with twice the tries found a path more than 0.1 eV lower, or one with no barrier, in 16, where barriers averaged 0.9 eV. Three slower ones hadn't ended, and neither search can find a mechanism that wasn't among its routes.", "On our structures, mostly of non-metals, VASP's single points repeated 133 of r²SCAN+rVV10's barriers to 0.008 eV on average (1% of their mean size), and 159 reaction energies to 0.012 eV (1%). A finer k-mesh moved such values by under 0.01 eV on average (under 1%), and by 0.17 eV at most.", "Reactions weren't tested so.", "Energies are electronic ones, extrapolated to no smearing, with no zero-point, thermal or entropy terms and no spin–orbit coupling. They hold for this slab and coverage, and the slab's size wasn't varied for this case."], "reacting_bonds": {"site_and_mechanism": "with the molecule's Al brought to a Ti atom bonded to five N, and its C to a Ti atom bonded to five N", "bonds_to_break": ["Al105–C114"], "pairs_that_the_search_drew_together": ["Al105–Ti82", "C114–Ti86"]}, "outcome": "One saddle was found on the path.", "values": [{"quantity": "barrier", "definition": "The energy of the saddle less that of the path's start.", "eV": {"r²SCAN+rVV10": 1.32, "rev-vdW-DF2": 1.24, "RPBE": 1.2}, "agreement": "The slab's 2 methods with dispersion span 0.08 eV, or 6% of r²SCAN+rVV10's value.", "zero_point_term_to_add_eV": {"r²SCAN+rVV10": -0.04}}, {"quantity": "saddle's energy from the gas", "definition": "The energy of the saddle less that of the reactants apart. It's negative where the saddle lies below the gas's level.", "eV": {"rev-vdW-DF2": -0.66, "RPBE": 1.14}}, {"quantity": "reverse barrier", "definition": "The energy of the saddle less that of the path's end.", "eV": {"r²SCAN+rVV10": 0.03, "rev-vdW-DF2": 0.02, "RPBE": 0.03}, "agreement": "The slab's 2 methods with dispersion span 0.01 eV.", "zero_point_term_to_add_eV": {"r²SCAN+rVV10": -0.01}}, {"quantity": "adsorption energy", "definition": "The energy of the path's start less that of the reactants apart. It's negative where the gas binds, before it reacts. Only places near the reacting sites were searched.", "eV": {"r²SCAN+rVV10": -2.3, "rev-vdW-DF2": -1.9, "RPBE": -0.06}, "agreement": "The slab's 2 methods with dispersion agree on the sign, and span 0.40 eV, or 17% of r²SCAN+rVV10's value. RPBE, without dispersion, has the same sign as r²SCAN+rVV10."}, {"quantity": "reaction energy", "definition": "The energy of the path's end less that of the reactants apart. It's negative where the step releases energy. The product is the minimum in which this path ends, and may not be the lowest.", "eV": {"rev-vdW-DF2": -0.68, "RPBE": 1.12}}, {"quantity": "reaction energy to the lowest product found", "definition": "The same equation's energy, to the lowest product of a separate search over sites and conformers, which a learned potential proposed and DFT relaxed. No path to that product was calculated. This case's series take this value. Its route or site, before it relaxed: with the molecule's Al brought to a Ti atom bonded to five N, and its C to a Ti atom bonded to five N. In it Ti82 is bonded to N69, N94, N103, N95 and N104; Ti86 is bonded to N99, N95, N93, N94, C107 and N73; Al105 is bonded to N104, C121 and C114; C107 is bonded to H112, H111, C106 and Ti86.", "eV": {"r²SCAN+rVV10": -1.37, "rev-vdW-DF2": -0.99, "RPBE": 0.7}, "agreement": "The slab's 2 methods with dispersion agree on the sign, and span 0.38 eV, or 28% of r²SCAN+rVV10's value. RPBE, without dispersion, has the opposite sign to r²SCAN+rVV10."}], "notes": ["No rate is given, since the barrier or the vibrations that were calculated don't support one."], "states": {"about": "All of these are r²SCAN+rVV10's, unless a key names another method. An atom's number is its place in the cell, and a bonded neighbour is any atom within about 1.3 times the sum of the covalent radii, which at a saddle can be a mere contact. Energies count from the surface before the step, with any arriving gas far away. An imaginary wavenumber is from DFT's curvature along a direction that the optimiser's model gave, so its size is a lower limit. Stiff vibrations are the harmonic ones above 1300 cm⁻¹, of the atoms around the reacting bonds alone. Where a molecule has no bound empty level, its LUMO is a state of its box. A d band's centre is taken from 10 eV below the Fermi level to 5 eV above. The dipole is the whole cell's, and is positive where its positive end is on top.", "in_order": [{"state": "the surface before the step", "is": "a minimum", "bonded_neighbours_Å": {"Ti82": "N69 2.00, N104 2.12, N95 2.12, N103 2.12, N94 2.12", "Ti86": "N73 2.00, N93 2.12, N94 2.12, N95 2.12, N99 2.12"}, "bader_charges_e": {"Ti82": 1.84, "Ti86": 1.84}, "work_function_eV": 2.79, "d_band_centres_from_the_fermi_level_eV": {"Ti82": 0.6, "Ti86": 0.6}, "dipole_e_Å": -0.14}, {"state": "the arriving gas", "is": "a molecule of AlC₆H₁₅", "lengths_Å": {"Al105–C114": 1.96}, "stiff_vibrations_per_cm": [1431, 2980, 3007], "bonded_neighbours_Å": {"Al105": "C121 1.96, C107 1.96, C114 1.96", "C114": "H119 1.10, H118 1.10, C113 1.53, Al105 1.96"}, "bader_charges_e": {"Al105": 2.32, "C114": -0.7}, "homo_lumo_gap_eV": {"r²SCAN+rVV10": 5.07}}, {"state": "the path's start", "is": "a minimum", "energy_eV": -2.3, "lengths_Å": {"Al105–C114": 2.07, "Al105–Ti82": 2.86, "C114–Ti86": 2.58}, "stiff_vibrations_per_cm": [1426, 2952, 3018], "bonded_neighbours_Å": {"Ti82": "N104 2.06, N69 2.06, N103 2.12, N95 2.13, N94 2.20", "Ti86": "N99 2.06, N73 2.07, N93 2.12, N95 2.15, N94 2.19, C114 2.58", "Al105": "N94 1.94, C107 1.99, C121 2.02, C114 2.07", "C114": "H118 1.10, H119 1.10, C113 1.54, Al105 2.07, Ti86 2.58"}, "bader_charges_e": {"Ti82": 1.84, "Ti86": 1.85, "Al105": 2.39, "C114": -0.69, "sum over the atoms from the gas": 0.02}, "work_function_eV": 2.98, "dipole_e_Å": -0.29, "other_bonds_since_the_reactants": "N94–Al105 formed"}, {"state": "the saddle", "is": "a saddle", "lengths_Å": {"Al105–C114": 3.34, "Al105–Ti82": 2.55, "C114–Ti86": 2.21}, "imaginary_wavenumber_per_cm": 93, "stiff_vibrations_per_cm": [1424, 2928, 2974], "bonded_neighbours_Å": {"Ti82": "N104 2.01, N69 2.01, N95 2.04, N103 2.20, N94 2.26", "Ti86": "N99 2.07, N93 2.10, N95 2.17, N94 2.22, N73 2.24, C114 2.21", "Al105": "N94 1.92, N103 2.39, C107 1.97, C121 1.98", "C114": "H118 1.10, H119 1.10, C113 1.53, Ti86 2.21"}, "bader_charges_e": {"Ti82": 1.75, "Ti86": 1.94, "Al105": 2.34, "C114": -0.34, "sum over the atoms from the gas": 0.22}, "work_function_eV": 2.91, "dipole_e_Å": -0.24, "other_bonds_since_the_reactants": "N94–Al105 and N103–Al105 formed"}, {"state": "the path's end", "is": "a minimum", "lengths_Å": {"Al105–C114": 3.69, "Al105–Ti82": 2.51, "C114–Ti86": 2.19}, "stiff_vibrations_per_cm": [1427, 2959, 3009], "bonded_neighbours_Å": {"Ti82": "N69 2.01, N95 2.01, N104 2.01, N94 2.23, N103 2.25", "Ti86": "N99 2.08, N93 2.10, N95 2.17, N94 2.24, N73 2.26, C114 2.19", "Al105": "C107 1.98, C121 1.98, N94 2.02, N103 2.07", "C114": "H119 1.10, H118 1.10, C113 1.53, Ti86 2.19"}, "bader_charges_e": {"Ti82": 1.74, "Ti86": 1.93, "Al105": 2.36, "C114": -0.34, "sum over the atoms from the gas": 0.27}, "work_function_eV": 2.99, "dipole_e_Å": -0.29, "other_bonds_since_the_reactants": "N94–Al105 and N103–Al105 formed"}]}, "structures": {"about": "Positions in Å of the reacting groups and the atoms that hold them, with the vacuum along +z. The slab is periodic in its plane, so two bonded atoms may be printed a cell apart. The minima and saddles are r²SCAN+rVV10's.", "the path's start": "N69 9.94 4.14 10.25; N73 12.43 2.48 10.25; Ti82 9.91 4.22 12.30; Ti86 12.50 2.48 12.32; N93 12.85 0.40 12.38; N94 10.36 2.07 12.51; N95 12.01 4.58 12.36; N99 14.52 2.90 12.37; N103 7.86 3.73 12.36; N104 9.52 6.24 12.37; Al105 10.58 2.41 14.41; C106 10.63 -0.38 15.49; C107 9.83 0.93 15.49; H108 10.29 -1.10 16.24; H109 10.56 -0.92 14.53; H110 11.70 -0.21 15.66; H111 9.80 1.31 16.52; H112 8.78 0.71 15.25; C113 13.20 3.98 15.24; C114 12.59 2.61 14.89; H115 12.50 4.80 15.10; H116 13.56 4.02 16.27; H117 14.08 4.17 14.62; H118 13.38 1.93 14.56; H119 12.29 2.12 15.84; C120 8.34 4.01 15.61; C121 9.73 4.15 14.99; H122 7.58 3.86 14.84; H123 8.28 3.16 16.29; H124 8.05 4.90 16.18; H125 10.46 4.33 15.80; H126 9.79 5.11 14.45", "the saddle": "N69 9.95 4.15 10.21; N73 12.42 2.49 10.26; Ti82 10.02 4.32 12.22; Ti86 12.49 2.48 12.50; N93 12.83 0.41 12.37; N94 10.31 2.10 12.56; N95 12.03 4.59 12.35; N99 14.52 2.90 12.37; N103 7.93 3.68 12.52; N104 9.54 6.26 12.36; Al105 9.41 2.74 14.13; C106 9.37 0.28 15.69; C107 8.43 1.34 15.12; H108 8.84 -0.47 16.29; H109 9.88 -0.28 14.89; H110 10.15 0.71 16.32; H111 7.92 1.88 15.94; H112 7.60 0.85 14.58; C113 13.34 3.83 15.26; C114 12.70 2.56 14.70; H115 12.75 4.72 15.03; H116 13.48 3.82 16.34; H117 14.34 3.98 14.82; H118 13.34 1.69 14.93; H119 11.77 2.35 15.25; C120 8.57 5.16 15.54; C121 9.83 4.43 15.07; H122 8.12 5.74 14.73; H123 7.80 4.48 15.91; H124 8.78 5.87 16.34; H125 10.39 4.06 15.94; H126 10.53 5.14 14.61", "the path's end": "N69 9.95 4.15 10.21; N73 12.42 2.49 10.26; Ti82 10.06 4.32 12.21; Ti86 12.49 2.48 12.52; N93 12.83 0.42 12.38; N94 10.28 2.13 12.57; N95 12.05 4.60 12.34; N99 14.52 2.90 12.36; N103 7.94 3.67 12.57; N104 9.54 6.25 12.36; Al105 9.14 2.89 14.06; C106 9.33 0.50 15.71; C107 8.28 1.41 15.06; H108 8.88 -0.23 16.39; H109 9.88 -0.07 14.95; H110 10.07 1.06 16.28; H111 7.70 1.94 15.84; H112 7.52 0.80 14.55; C113 13.41 3.89 15.21; C114 12.76 2.61 14.69; H115 12.80 4.77 14.98; H116 13.58 3.90 16.29; H117 14.40 4.04 14.75; H118 13.39 1.75 14.95; H119 11.81 2.44 15.21; C120 8.63 5.31 15.58; C121 9.80 4.44 15.09; H122 8.18 5.87 14.76; H123 7.84 4.71 16.04; H124 8.95 6.05 16.32; H125 10.32 3.99 15.95; H126 10.57 5.08 14.63"}, "run_times": ["search for the step's paths with the learned potential PET-MAD and D3(BJ) (126 atoms): 5,641 s on 16 vCPUs (AMD EPYC).", "first guesses at the step's saddles with the learned potential PET-MAD and D3(BJ) (126 atoms): 411 s on 16 vCPUs (AMD EPYC).", "searches for saddles and their ends with a learned potential, and not DFT, 3 runs (126 atoms): 45 to 317 s each on one shared H100.", "turning groups about their bonds, with no energies: 3 s on 4 vCPUs (AMD EPYC).", "relaxations with a learned potential, and not DFT, 2 runs (126 atoms): 35 to 63 s each on one shared H100.", "checks of the proposed structures with the learned potential PET-MAD and D3(BJ), 2 runs (126 atoms): 18 to 122 s each on 8 vCPUs (Intel Xeon).", "r²SCAN+rVV10 relaxation in our DFT code, with the learned potential PET-MAD choosing the steps, 6 runs (104 to 126 atoms): 171 to 1,176 s each on 16 vCPUs (AMD EPYC, Intel Xeon).", "r²SCAN+rVV10 single point in our DFT code, with a search for lower electronic states, 9 runs (104 to 126 atoms): 693 to 4,112 s each on 16 vCPUs (AMD EPYC, AMD EPYC 9755, Intel Xeon).", "r²SCAN+rVV10 relaxation of a molecule in our DFT code, with the learned potential PET-MAD choosing the steps (22 atoms): 42 s on 8 vCPUs (AMD EPYC).", "r²SCAN+rVV10 single point of a molecule in our DFT code, with a search for lower electronic states (22 atoms): 35 s on 8 vCPUs (AMD EPYC).", "r²SCAN+rVV10 search for saddles and their ends in our DFT code, with the learned potential PET-MAD choosing the steps (126 atoms): 7,843 s on 16 vCPUs (Intel Xeon).", "search for the lowest product with the learned potential PET-MAD and D3(BJ) (126 atoms): 328 s on 16 vCPUs (AMD EPYC).", "rev-vdW-DF2 single point in our DFT code, with a search for lower electronic states (126 atoms): 234 s on 32 vCPUs (AMD EPYC).", "RPBE single point in our DFT code, with a search for lower electronic states (126 atoms): 271 s on 32 vCPUs (AMD EPYC).", "rev-vdW-DF2 single point of a molecule in our DFT code, with a search for lower electronic states (22 atoms): 41 s on 8 vCPUs (AMD EPYC).", "RPBE single point of a molecule in our DFT code, with a search for lower electronic states (22 atoms): 23 s on 8 vCPUs (AMD EPYC).", "rev-vdW-DF2 single point in our DFT code, with a search for lower electronic states (104 atoms): 604 s on 16 vCPUs (AMD EPYC).", "RPBE single point in our DFT code, with a search for lower electronic states (104 atoms): 472 s on 16 vCPUs (AMD EPYC).", "rev-vdW-DF2 single points on 3 structures in our DFT code, with a search for lower electronic states (126 atoms): 2,180 s on 16 vCPUs (AMD EPYC 9755).", "RPBE single points on 3 structures in our DFT code, with a search for lower electronic states (126 atoms): 2,028 s on 16 vCPUs (Intel Xeon).", "r²SCAN+rVV10 force constants by finite differences in our DFT code, 4 runs (104 to 126 atoms): 4,014 to 5,792 s each on 16 vCPUs (AMD EPYC, Intel Xeon).", "r²SCAN+rVV10 force constants by finite differences in our DFT code (22 atoms): 477 s on 8 vCPUs (AMD EPYC 9755)."]}